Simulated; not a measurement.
{"series": "Core levels after a step on several surfaces: aniline replaces a surface OH with NHPh, releasing H₂O", "what_changes": "the surface", "about": "These values are gathered from the members' own records, and the series may have further members that aren't given here. A pair of members is compared in the methods that have both. The methods disagree on it if two put it in opposite orders, each by more than any stated margin, and it's otherwise too close to tell if one is within that margin. Signs are counted likewise. A percentage is null where the mean size is within the margin. Agreement between methods doesn't show that they're right.", "quantities": [{"quantity": "N 1s binding energy from the clean face's vacuum level, in eV", "methods_and_checks": ["Plane-wave PAW DFT in VASP 6.6.1, as the difference of total energies with and without a core hole, corrected on a surface for the hole's periodic images. Each functional takes the same structure, which r²SCAN+rVV10 in our DFT code relaxed, mostly from a learned potential's proposal. Each element's binding energies are tied to one measured line, so the functionals' agreement on their size shows little, and it's their changes between members that test them. The runs have a frozen core, and on our test molecules r²SCAN's 2p shifts of Al, Si, P and S were on average 6 to 7% larger than all-electron PySCF's, by up to 0.6 eV, and some metals' were off by as large a share or more. A small shift whose initial- and final-state parts nearly cancel can be off by a larger one. A member with unlike atoms of an element gives the sort that its note names. Unless the quantity names an element, that atom can be of another element from one member to the next, as the one that binds comes first. Outside metals each face has its own zero, its vacuum level, so a change of binding energy between faces includes that of their potentials, and spectra wouldn't show it as it stands. Members can differ in their site and coverage, and their own records have the known errors."], "members": [{"member": "amorphous SiO₂ with 4.1 OH per nm²", "note": "1s of N in C6H6N, bonded to H and C, and to Si of the surface; its sort is unchecked against measurements", "r²SCAN": 404.59, "HSE06": 404.61, "PBEsol": 404.62}, {"member": "hydroxylated MgO(111), with 13.1 bridging OH per nm²", "note": "1s of N in C6H6N, bonded to H and C, and to 3 Mg of the surface", "r²SCAN": 400.1, "HSE06": 400.06, "PBEsol": 400.18}, {"member": "hydroxylated anatase TiO₂(001), with 4.7 terminal OH per nm²", "note": "1s of N in C6H6N, bonded to H and C, and to Ti of the surface", "r²SCAN": 402.97, "HSE06": 403.04, "PBEsol": 403.04}, {"member": "hydroxylated bixbyite In₂O₃(111), with 3.4 bridging OH per nm²", "note": "1s of N in C6H6N, bonded to H and C, and to In of the surface", "r²SCAN": 401.86, "HSE06": 401.86, "PBEsol": 401.95}, {"member": "hydroxylated bixbyite Y₂O₃(111), with 3.1 bridging OH per nm²", "note": "1s of N in C6H6N, bonded to H and C, and to Y of the surface; its sort is unchecked against measurements", "r²SCAN": 401.48, "HSE06": 401.46, "PBEsol": 401.56}, {"member": "hydroxylated hexagonal La₂O₃(0001), with 10.0 OH per nm²", "note": "1s of N in C6H6N, bonded to H and C, and to 2 La of the surface; its own record has a doubt; its sort is unchecked against measurements. Its energy was slow to settle, as La₂O₃'s is without a hole too.", "r²SCAN": 400.78, "HSE06": 400.78, "PBEsol": 400.88}, {"member": "hydroxylated monoclinic HfO₂(-111), with 2.3 terminal OH and 2.3 bridging OH per nm²", "note": "1s of N in C6H6N, bonded to H and C, and to Hf of the surface; its sort is unchecked against measurements", "r²SCAN": 402.5, "HSE06": 402.49, "PBEsol": 402.6}, {"member": "hydroxylated monoclinic ZrO₂(-111), with 4.5 bridging OH per nm²", "note": "1s of N in C6H6N, bonded to H and C, and to Zr of the surface; its sort is unchecked against measurements", "r²SCAN": 401.98, "HSE06": 401.98, "PBEsol": 402.09}, {"member": "hydroxylated wurtzite ZnO(0001), with 5.6 bridging OH per nm²", "note": "1s of N in C6H6N, bonded to H and C, and to Zn of the surface; its own record has a doubt", "r²SCAN": 400.84, "HSE06": 400.82, "PBEsol": 400.95}, {"member": "hydroxylated α-Al₂O₃(0001), with 15.3 bridging OH per nm²", "note": "1s of N in C6H6N, bonded to H and C, and to 2 Al of the surface", "r²SCAN": 401.53, "HSE06": 401.56, "PBEsol": 401.64}, {"member": "hydroxylated β-Ga₂O₃(010), with 5.8 terminal OH and 5.8 bridging OH per nm²", "note": "1s of N in C6H6N, bonded to H and C, and to Ga of the surface; its sort is unchecked against measurements", "r²SCAN": 402.36, "HSE06": 402.38, "PBEsol": 402.44}, {"member": "α-cristobalite SiO₂(101) with 4.9 single silanols per nm²", "note": "1s of N in C6H6N, bonded to H and C, and to Si of the surface; its sort is unchecked against measurements", "r²SCAN": 404.35, "HSE06": 404.38, "PBEsol": 404.39}], "agreement": {"margin": 0.1, "all methods": {"on_each_member's_sign": {"agree": 12, "disagree": 0}, "on_each_pair's_order": {"agree": 64, "disagree": 0, "too_close_to_tell": 2}}, "HSE06 against r²SCAN": {"on_each_member's_sign": {"agree": 12, "disagree": 0}, "on_each_pair's_order": {"agree": 64, "disagree": 0, "too_close_to_tell": 2}, "mean_difference": 0.00667, "mean_absolute_difference_as_percent_of_the_mean_size": 0.0, "mean_absolute_difference_in_changes_between_members_as_percent_of_their_mean_size": 2.1}, "PBEsol against r²SCAN": {"on_each_member's_sign": {"agree": 12, "disagree": 0}, "on_each_pair's_order": {"agree": 64, "disagree": 0, "too_close_to_tell": 2}, "mean_difference": 0.0833, "mean_absolute_difference_as_percent_of_the_mean_size": 0.0, "mean_absolute_difference_in_changes_between_members_as_percent_of_their_mean_size": 1.9}}}, {"quantity": "C 1s binding energy from the clean face's vacuum level, in eV", "methods_and_checks": ["Plane-wave PAW DFT in VASP 6.6.1, as the difference of total energies with and without a core hole, corrected on a surface for the hole's periodic images. Each functional takes the same structure, which r²SCAN+rVV10 in our DFT code relaxed, mostly from a learned potential's proposal. Each element's binding energies are tied to one measured line, so the functionals' agreement on their size shows little, and it's their changes between members that test them. The runs have a frozen core, and on our test molecules r²SCAN's 2p shifts of Al, Si, P and S were on average 6 to 7% larger than all-electron PySCF's, by up to 0.6 eV, and some metals' were off by as large a share or more. A small shift whose initial- and final-state parts nearly cancel can be off by a larger one. A member with unlike atoms of an element gives the sort that its note names. Unless the quantity names an element, that atom can be of another element from one member to the next, as the one that binds comes first. Outside metals each face has its own zero, its vacuum level, so a change of binding energy between faces includes that of their potentials, and spectra wouldn't show it as it stands. Members can differ in their site and coverage, and their own records have the known errors."], "members": [{"member": "amorphous SiO₂ with 4.1 OH per nm²", "note": "1s of C in C6H6N, bonded to 2 C and N; its sort is unchecked against measurements", "r²SCAN": 291.34, "HSE06": 291.42, "PBEsol": 291.35}, {"member": "hydroxylated MgO(111), with 13.1 bridging OH per nm²", "note": "1s of C in C6H6N, bonded to N and 2 C", "r²SCAN": 288.41, "HSE06": 288.52, "PBEsol": 288.42}, {"member": "hydroxylated anatase TiO₂(001), with 4.7 terminal OH per nm²", "note": "1s of C in C6H6N, bonded to N and 2 C", "r²SCAN": 290.71, "HSE06": 290.82, "PBEsol": 290.73}, {"member": "hydroxylated bixbyite In₂O₃(111), with 3.4 bridging OH per nm²", "note": "1s of C in C6H6N, bonded to N and 2 C", "r²SCAN": 290.01, "HSE06": 290.15, "PBEsol": 289.98}, {"member": "hydroxylated bixbyite Y₂O₃(111), with 3.1 bridging OH per nm²", "note": "1s of C in C6H6N, bonded to N and 2 C, and to Y of the surface; its sort is unchecked against measurements", "r²SCAN": 289.91, "HSE06": 290.06, "PBEsol": 289.9}, {"member": "hydroxylated hexagonal La₂O₃(0001), with 10.0 OH per nm²", "note": "1s of C in C6H6N, bonded to N and 2 C; its own record has a doubt; its sort is unchecked against measurements. Its energy was slow to settle, as La₂O₃'s is without a hole too.", "r²SCAN": 289.31, "HSE06": 289.46, "PBEsol": 289.32}, {"member": "hydroxylated monoclinic HfO₂(-111), with 2.3 terminal OH and 2.3 bridging OH per nm²", "note": "1s of C in C6H6N, bonded to N and 2 C; its sort is unchecked against measurements", "r²SCAN": 290.44, "HSE06": 290.54, "PBEsol": 290.47}, {"member": "hydroxylated monoclinic ZrO₂(-111), with 4.5 bridging OH per nm²", "note": "1s of C in C6H6N, bonded to H and 2 C, and to Zr of the surface; its sort is unchecked against measurements", "r²SCAN": 288.46, "HSE06": 288.51, "PBEsol": 288.56}, {"member": "hydroxylated wurtzite ZnO(0001), with 5.6 bridging OH per nm²", "note": "1s of C in C6H6N, bonded to N and 2 C; its own record has a doubt", "r²SCAN": 288.8, "HSE06": 288.95, "PBEsol": 288.82}, {"member": "hydroxylated α-Al₂O₃(0001), with 15.3 bridging OH per nm²", "note": "1s of C in C6H6N, bonded to N and 2 C", "r²SCAN": 289.61, "HSE06": 289.71, "PBEsol": 289.64}, {"member": "hydroxylated β-Ga₂O₃(010), with 5.8 terminal OH and 5.8 bridging OH per nm²", "note": "1s of C in C6H6N, bonded to N and 2 C; its sort is unchecked against measurements", "r²SCAN": 290.02, "HSE06": 290.14, "PBEsol": 290.04}, {"member": "α-cristobalite SiO₂(101) with 4.9 single silanols per nm²", "note": "1s of C in C6H6N, bonded to N and 2 C; its sort is unchecked against measurements", "r²SCAN": 291.42, "HSE06": 291.52, "PBEsol": 291.44}], "agreement": {"margin": 0.1, "all methods": {"on_each_member's_sign": {"agree": 12, "disagree": 0}, "on_each_pair's_order": {"agree": 61, "disagree": 0, "too_close_to_tell": 5}}, "HSE06 against r²SCAN": {"on_each_member's_sign": {"agree": 12, "disagree": 0}, "on_each_pair's_order": {"agree": 61, "disagree": 0, "too_close_to_tell": 5}, "mean_difference": 0.113, "mean_absolute_difference_as_percent_of_the_mean_size": 0.0, "mean_absolute_difference_in_changes_between_members_as_percent_of_their_mean_size": 2.9}, "PBEsol against r²SCAN": {"on_each_member's_sign": {"agree": 12, "disagree": 0}, "on_each_pair's_order": {"agree": 62, "disagree": 0, "too_close_to_tell": 4}, "mean_difference": 0.0192, "mean_absolute_difference_as_percent_of_the_mean_size": 0.0, "mean_absolute_difference_in_changes_between_members_as_percent_of_their_mean_size": 2.5}}}, {"quantity": "shift from the substrate's own line, of a surface atom that the species has changed, in eV", "methods_and_checks": ["Plane-wave PAW DFT in VASP 6.6.1, as the difference of total energies with and without a core hole, corrected on a surface for the hole's periodic images. Each functional takes the same structure, which r²SCAN+rVV10 in our DFT code relaxed, mostly from a learned potential's proposal. Each element's binding energies are tied to one measured line, so the functionals' agreement on their size shows little, and it's their changes between members that test them. The runs have a frozen core, and on our test molecules r²SCAN's 2p shifts of Al, Si, P and S were on average 6 to 7% larger than all-electron PySCF's, by up to 0.6 eV, and some metals' were off by as large a share or more. A small shift whose initial- and final-state parts nearly cancel can be off by a larger one. A member with unlike atoms of an element gives the sort that its note names. Unless the quantity names an element, that atom can be of another element from one member to the next, as the one that binds comes first. Outside metals each face has its own zero, its vacuum level, so a change of binding energy between faces includes that of their potentials, and spectra wouldn't show it as it stands. Members can differ in their site and coverage, and their own records have the known errors."], "members": [{"member": "amorphous SiO₂ with 4.1 OH per nm²", "note": "2p3/2 of surface Si bonded to 3 O, and to N of the species; its sort is unchecked against measurements", "r²SCAN": -0.34, "HSE06": -0.35, "PBEsol": -0.3}, {"member": "hydroxylated MgO(111), with 13.1 bridging OH per nm²", "note": "2p3/2 of surface Mg bonded to 5 O, and to N of the species", "r²SCAN": 0.12, "HSE06": 0.12, "PBEsol": 0.1}, {"member": "hydroxylated anatase TiO₂(001), with 4.7 terminal OH per nm²", "note": "2p3/2 of surface Ti bonded to 4 O, and to N of the species", "r²SCAN": -1.13, "HSE06": -1.41, "PBEsol": -0.97}, {"member": "hydroxylated bixbyite In₂O₃(111), with 3.4 bridging OH per nm²", "note": "3d5/2 of surface In bonded to 5 O, and to N of the species", "r²SCAN": 0.13, "HSE06": 0.12, "PBEsol": 0.12}, {"member": "hydroxylated bixbyite Y₂O₃(111), with 3.1 bridging OH per nm²", "note": "3d5/2 of surface Y bonded to 5 O, and to N of the species; its sort is unchecked against measurements", "r²SCAN": 0.34, "HSE06": 0.36, "PBEsol": 0.3}, {"member": "hydroxylated monoclinic HfO₂(-111), with 2.3 terminal OH and 2.3 bridging OH per nm²", "note": "4f7/2 of surface Hf bonded to 6 O, and to N of the species; its sort is unchecked against measurements", "r²SCAN": -0.31, "HSE06": -0.31, "PBEsol": -0.3}, {"member": "hydroxylated monoclinic ZrO₂(-111), with 4.5 bridging OH per nm²", "note": "3d5/2 of surface Zr bonded to 6 O, and to N of the species; its sort is unchecked against measurements", "r²SCAN": -0.34, "HSE06": -0.35, "PBEsol": -0.32}, {"member": "hydroxylated wurtzite ZnO(0001), with 5.6 bridging OH per nm²", "note": "2p3/2 of surface Zn bonded to 3 O, and to N of the species; its own record has a doubt. Its polar slab has a field that, by a PBEsol test of one ending, lowers the top's lines against the substrate's own by roughly 0.2 eV, which can be most of a shift.", "r²SCAN": 0.17, "HSE06": 0.23, "PBEsol": 0.14}, {"member": "hydroxylated α-Al₂O₃(0001), with 15.3 bridging OH per nm²", "note": "2p3/2 of surface Al bonded to 5 O, and to N of the species; the mean of 1 at -0.31 and 1 at 0.19 in r²SCAN", "r²SCAN": -0.06, "HSE06": -0.06, "PBEsol": -0.05}, {"member": "hydroxylated β-Ga₂O₃(010), with 5.8 terminal OH and 5.8 bridging OH per nm²", "note": "2p3/2 of surface Ga bonded to 4 O, and to N of the species; its sort is unchecked against measurements", "r²SCAN": -0.27, "HSE06": -0.29, "PBEsol": -0.24}, {"member": "α-cristobalite SiO₂(101) with 4.9 single silanols per nm²", "note": "2p3/2 of surface Si bonded to 3 O, and to N of the species; its sort is unchecked against measurements", "r²SCAN": -0.39, "HSE06": -0.4, "PBEsol": -0.36}], "agreement": {"margin": 0.1, "all methods": {"on_each_member's_sign": {"agree": 9, "disagree": 0, "too_close_to_tell": 2}, "on_each_pair's_order": {"agree": 43, "disagree": 0, "too_close_to_tell": 12}}, "HSE06 against r²SCAN": {"on_each_member's_sign": {"agree": 10, "disagree": 0, "too_close_to_tell": 1}, "on_each_pair's_order": {"agree": 43, "disagree": 0, "too_close_to_tell": 12}, "mean_difference": -0.0236, "mean_absolute_difference_as_percent_of_the_mean_size": 11.7, "mean_absolute_difference_in_changes_between_members_as_percent_of_their_mean_size": 15.8}, "PBEsol against r²SCAN": {"on_each_member's_sign": {"agree": 9, "disagree": 0, "too_close_to_tell": 2}, "on_each_pair's_order": {"agree": 43, "disagree": 0, "too_close_to_tell": 12}, "mean_difference": 0.0182, "mean_absolute_difference_as_percent_of_the_mean_size": 11.1, "mean_absolute_difference_in_changes_between_members_as_percent_of_their_mean_size": 12.5}}}]}